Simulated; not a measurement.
{"formula": "BaMgWF7", "space_group": "P2_1/c", "property": "electric field gradients and quadrupole couplings", "method": {"name": "r²SCAN+U (U = 3 eV on W)", "program": "dft", "known_error": "In our tests on 74 crystals, none a known magnet or with a U, 83 quadrupole couplings lay typically 10% from the measured ones, but small ones can be far off, and in four salts with nearly degenerate d orbitals Fe's Mössbauer splittings were mostly 1.6 to 3 times too large."}, "notes": ["The gradients are for atoms at rest. Vzz is the tensor's principal value of largest size. A coupling is the size of eQVzz/h, for the isotope's tabulated quadrupole moment Q (Stone, IAEA, INDC(NDS)-0833, 2021). A site's number counts its element's sites in the structure's order.", "Spin–orbit coupling is left out, which can move the gradients at and beside W. In our tests it moved some heavy elements' by next to nothing, and Bi's in Bi₂Se₃ by over half.", "We haven't compared a gradient at W with measurement, so the known error doesn't cover it.", "The gradients are those of the magnetic state, whose order, uneven filling of the orbitals or slight distortion can give a site a gradient or an asymmetry that the structure's symmetry forbids. Where it makes a site's atoms differ, the largest is given. An NQR line leaves out the hyperfine field of that order, which would split it.", "The remaining notes are on the crystal's structure and ground state.", "The gap in r²SCAN+U may be too narrow, but a U on Mo or W can also open a gap in a crystal that is really a metal.", "The magnetic orders were compared without spin–orbit coupling, which is strong on W, and can change which is lowest.", "r²SCAN+U can choose the wrong magnetic order, or give one to a crystal that really has none."], "caution": "Some of these results are doubtful; see the notes after them.", "structure": {"cell": {"a": 5.593, "b": 10.131, "c": 9.777, "beta": 92.45}, "sites": [["Ba", "4e", 0.2361, 0.1729, 0.0042], ["Mg", "4e", 0.1844, 0.6098, 0.8084], ["W", "4e", 0.3052, 0.6107, 0.1822], ["F", "4e", 0.0099, 0.7184, 0.2467], ["F", "4e", 0.1002, 0.5397, 0.6316], ["F", "4e", 0.1308, 0.0623, 0.6226], ["F", "4e", 0.2391, 0.6989, 0.9898], ["F", "4e", 0.3683, 0.0408, 0.3762], ["F", "4e", 0.3953, 0.5408, 0.3737], ["F", "4e", 0.4711, 0.7139, 0.7455]], "relaxed_in": "r²SCAN+U (U = 3 eV on W)", "starting_structure": "a calculated one from the Alexandria database"}, "values": {"sites": {"Ba": {"Vzz_1e21_V_per_m2": 5.1, "asymmetry": 0.82, "isotope": "137Ba", "quadrupole_coupling_size_MHz": 29.1, "highest_NQR_line_MHz": 16.1}, "Mg": {"Vzz_1e21_V_per_m2": -1.05, "asymmetry": 0.38, "Vzz_axis": "towards a neighbouring F", "isotope": "25Mg", "quadrupole_coupling_size_MHz": 5.05, "highest_NQR_line_MHz": 1.48}, "W": {"Vzz_1e21_V_per_m2": 4.89, "asymmetry": 0.76}, "F1": {"Vzz_1e21_V_per_m2": 6.42, "asymmetry": 0.3}, "F2": {"Vzz_1e21_V_per_m2": -2.53, "asymmetry": 0.92}, "F3": {"Vzz_1e21_V_per_m2": 8.41, "asymmetry": 0.49}, "F4": {"Vzz_1e21_V_per_m2": 7.45, "asymmetry": 0.07}, "F5": {"Vzz_1e21_V_per_m2": 8.39, "asymmetry": 0.45}, "F6": {"Vzz_1e21_V_per_m2": 8.31, "asymmetry": 0.37}, "F7": {"Vzz_1e21_V_per_m2": 6.16, "asymmetry": 0.56}}}, "ground_state": {"method": "r²SCAN+U", "program": "dft", "energy_above_hull_meV_per_atom": 42, "magnetic_order": "antiferromagnetic", "kind_of_order_is_decided_in_this_method": false}, "notes_on_the_results": {"notes": ["Where the asymmetry is near 1, Vzz's sign and axis say little.", "The remaining notes are on the crystal's structure and ground state.", "The lowest calculated mixture of competing phases rests on the fitted energy of W, with which that metal's compounds are usually off by 0.1 eV for each of its atoms, and seldom by over 0.3. Alloys and other metal-rich compounds of W are left out in r²SCAN+U, and one of them might lower the mixture.", "The magnetic order is undecided, since the lowest states are too close to rank with confidence.", "The gap depends on the order: in r²SCAN+U and on the same k-points, another state, with a net moment of 1.5 μB per formula unit, has a gap that is 0.16 eV narrower.", "The ground state's band edges weren't searched for again with spin–orbit coupling, so its gap with that may be too wide."]}, "run_times": {"this_property": ["r²SCAN+U single point with electric field gradients (40 atoms, 72 k-points, spin-polarised): 2.2 min on 16 vCPUs (Intel Xeon)."]}}